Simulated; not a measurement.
{"material": "amorphous SiO₂/largely crystalline HfO₂ with an oxide layer of 75% Ti and 25% V", "family": "dipole layers between amorphous silica and largely crystalline hafnia", "design": {"dopant": "V", "codopant": "Ti", "share": 75}, "added_cations_1e14_per_cm2": {"Ti": 5.44, "V": 1.81}, "method": "Learned potentials made this structure. NEP89 quenched the two films, and PET-MAD relaxed them, and then, with every mass set to 25 u, melted the middle of the stack at 5000 K, held it at 3200 K for 4.5 ps, cooled it to 1400 K in 9 ps and then to 100 K, and relaxed it. r²SCAN at 500 eV (PAW, Γ point, dipole correction) then relaxed it for up to 12 steps, towards 0.12 eV/Å. Atoms tagged 0 stayed where the potentials put them, and those tagged 2 moved as one body. The undoped stacks' and crystalline oxides' values were calculated beforehand in the DFT code, with the same PAW files. A threshold shift is the vacuum step of a blank, which is the same stack with a layer of HfO₂, less this stack's.", "check_against_measurements": "This method missed its check: for six elements, differences between mean shifts were 0.32 V off, where 0.25 was allowed and predicting no change gives 0.44. That supports a large change's direction, and not its size. The other quantities are unchecked. Measured with Ti alone, in other stacks: about +0.25 V for 1 nm of its oxide (Maeng et al., Applied Physics Letters 96, 082905, 2010). No measured shift was compared for V.", "limits": "There is no silicon channel, gate metal or fixed charge, and the layer was put at the interface by hand. The potentials have no explicit long-range electrostatics. PET-MAD's energies favour large dipoles more than r²SCAN's do, so it probably exaggerates differences between layers. The slab's free faces can set its gap. The melt's height is fixed by an assumed volume for each oxide, which the added thickness mostly repeats.", "note": "This is one small glass. Its step scatters from glass to glass by 0.6 to 1.2 V, depending on the layer, so only the mean of many is a prediction. A state's shares are as the DFT code divides it among the atoms, and another division would give other shares.", "zero_of_the_shifts": "The blank only adds HfO₂ to HfO₂, which should shift nothing, yet its vacuum step lies 0.26 ± 0.05 V from that of the stack with no layer, for an unknown cause. So the zero of these shifts is unsure by about that much, and those from the blank were mostly more negative than the measured ones. This layer's mean shift is negative from the blank and positive from the stack with no layer, so the calculation doesn't show which way it moves a threshold.", "threshold_shift_of_all_cells_V": {"mean": -0.18, "standard_error": 0.066, "cells": 126, "mean_from_the_stack_with_no_layer": 0.095}, "r2SCAN": {"vacuum_step_hafnia_less_silica_eV": -2.121, "slab_gap_eV": 2.413, "highest_filled_state_shares": {"O": 0.95, "Si": 0.03, "Hf": 0.01, "Ti": 0.01, "V": 0.0}, "lowest_empty_state_shares": {"O": 0.26, "Si": 0.0, "Hf": 0.02, "Ti": 0.07, "V": 0.65}, "threshold_shift_V": 0.831, "largest_force_left_eV_per_angstrom": 0.239, "dopants": {"Ti": {"effective_coordination_number": 4.42, "oxygen_bond_angstrom": 1.888, "share_of_its_oxygens_on_Si": 0.25, "share_of_its_oxygens_on_Hf": 0.62}, "V": {"effective_coordination_number": 4.24, "oxygen_bond_angstrom": 1.758, "share_of_its_oxygens_on_Si": 0.11, "share_of_its_oxygens_on_Hf": 0.56}}, "Si_O_Si_bridges": 43, "oxygens_on_one_Si": 10, "O_O_bonds": 0}, "structure_from_the_learned_potentials": {"cell_angstrom": [10.5, 10.5, 29.0], "elements": "O Si O Si O O O Si Si Si Si O O O O O O O Si O O O O O O O O Si Si O O O Si Si Si Si O O O O O Si O Si Si O O Si O O O Si Si Si O O Si O O O O O O O O O O Si Si O O Si O O O Hf Hf O O O O Hf Hf O O Hf O O O Hf Hf O Hf O O O O O O Hf Hf Hf O Hf Hf O O O O O O O O O Hf Hf Hf O O O O Hf Hf O O O Hf O O Hf O Hf Hf O Hf O O O O Hf O O O O O O O O Ti O O Ti O Ti O O O V O O Ti O O V O Ti Ti O O", "tags": "0001110010001000011100110010001011000011000011100001111111001111101111101221112211222212211111211122221112111111111222212222221111212121221222221111111111111111111111111", "positions_angstrom": [[5.39, 8.342, 5.677], [2.246, 3.444, 5.76], [2.34, 6.485, 7.745], [3.66, 8.79, 10.845], [9.045, 5.177, 10.52], [6.778, 8.044, 13.152], [1.194, 2.421, 5.043], [0.856, 8.887, 6.259], [7.737, 4.405, 9.946], [4.861, 2.137, 6.375], [2.404, 6.354, 6.116], [0.125, 1.775, 7.368], [9.716, 9.801, 10.036], [1.341, 10.381, 5.822], [5.27, 7.155, 7.992], [6.27, 3.005, 6.387], [5.158, 4.375, 8.235], [2.962, 3.793, 9.559], [2.033, 1.003, 10.92], [5.092, 6.413, 14.274], [3.773, 2.955, 5.468], [7.704, 4.504, 8.271], [9.01, 1.037, 11.964], [0.407, 7.521, 16.284], [3.962, 6.274, 5.747], [1.108, 8.76, 7.857], [2.513, 8.005, 9.983], [6.443, 4.4, 7.24], [5.823, 9.786, 6.29], [7.312, 9.922, 5.701], [7.295, 0.339, 10.138], [1.628, 7.661, 5.521], [0.795, 6.527, 14.978], [5.391, 4.224, 11.501], [0.986, 2.712, 8.348], [5.941, 8.342, 8.848], [6.418, 5.698, 6.248], [5.719, 9.681, 7.919], [3.246, 10.388, 10.856], [4.041, 8.061, 12.266], [4.353, 1.982, 7.926], [0.433, 1.247, 5.865], [5.031, 0.62, 5.817], [8.786, 10.09, 6.254], [9.896, 10.224, 11.59], [5.098, 8.618, 10.152], [3.109, 8.246, 16.681], [1.553, 7.498, 8.758], [9.752, 8.802, 5.991], [9.444, 0.815, 5.402], [1.853, 4.984, 5.425], [2.581, 3.913, 11.148], [0.094, 5.137, 10.056], [5.199, 7.852, 13.428], [0.925, 0.186, 11.784], [2.436, 2.387, 11.718], [7.576, 1.441, 11.316], [5.132, 2.913, 10.47], [0.121, 3.906, 8.995], [8.699, 10.322, 7.87], [7.528, 8.352, 9.196], [6.406, 5.131, 10.574], [2.426, 6.39, 14.932], [0.382, 6.597, 9.414], [1.502, 1.583, 9.474], [2.088, 3.343, 7.359], [1.198, 4.769, 11.211], [8.278, 9.815, 9.32], [4.386, 3.201, 9.027], [7.774, 2.89, 10.577], [6.496, 1.298, 12.563], [5.295, 6.881, 6.39], [8.364, 6.182, 18.852], [7.697, 0.608, 23.953], [7.369, 9.358, 22.14], [4.48, 5.876, 19.798], [7.437, 4.207, 18.727], [0.374, 7.667, 20.177], [10.138, 0.613, 23.902], [4.84, 9.364, 21.943], [8.001, 9.055, 19.321], [1.724, 7.806, 18.087], [1.006, 4.108, 22.428], [2.446, 4.107, 23.955], [4.887, 7.613, 23.902], [8.843, 5.858, 23.528], [4.041, 2.355, 17.92], [7.697, 4.108, 23.957], [2.12, 2.358, 22.14], [10.124, 2.454, 19.785], [6.512, 4.872, 14.74], [0.14, 9.274, 18.005], [9.154, 5.657, 16.601], [0.885, 4.09, 20.244], [2.447, 0.607, 23.954], [5.991, 4.122, 20.32], [6.676, 2.271, 18.515], [3.577, 0.894, 19.868], [7.369, 2.359, 22.141], [3.591, 5.857, 23.529], [3.592, 9.356, 23.528], [6.256, 4.11, 22.43], [8.292, 7.603, 16.903], [9.981, 5.628, 19.871], [6.77, 7.645, 18.315], [2.119, 9.358, 22.14], [8.714, 3.952, 20.355], [5.919, 5.766, 18.449], [4.314, 2.145, 14.428], [7.496, 4.577, 16.678], [3.289, 7.55, 19.679], [0.158, 5.111, 15.487], [4.532, 8.89, 14.527], [0.788, 5.908, 18.322], [4.999, 2.384, 19.772], [1.006, 0.608, 22.429], [8.843, 2.359, 23.53], [10.138, 4.113, 23.899], [10.092, 2.365, 21.944], [0.618, 0.627, 20.375], [7.698, 7.608, 23.954], [1.007, 7.608, 22.426], [8.842, 9.358, 23.529], [2.447, 7.607, 23.953], [10.091, 9.367, 21.943], [10.09, 5.867, 21.943], [4.361, 9.361, 19.893], [8.796, 0.938, 19.528], [6.015, 0.552, 20.304], [9.899, 9.548, 19.869], [2.119, 5.857, 22.14], [1.989, 4.232, 18.256], [6.256, 7.608, 22.428], [5.502, 7.665, 16.62], [6.256, 0.608, 22.428], [8.129, 10.416, 17.108], [7.37, 5.857, 22.142], [10.138, 7.613, 23.899], [5.558, 9.573, 18.223], [3.592, 2.357, 23.53], [4.842, 2.364, 21.946], [4.887, 4.112, 23.901], [4.888, 0.61, 23.901], [4.84, 5.867, 21.945], [6.128, 4.126, 12.919], [3.466, 4.129, 19.672], [9.065, 9.161, 14.835], [3.215, 5.863, 17.678], [9.298, 9.063, 16.587], [3.207, 0.445, 16.685], [6.848, 2.724, 14.976], [7.275, 0.364, 18.652], [5.864, 0.295, 15.469], [8.71, 7.861, 13.623], [2.298, 3.558, 16.342], [1.372, 2.098, 18.386], [2.541, 9.684, 18.772], [2.679, 0.9, 18.246], [10.451, 7.056, 13.724], [4.768, 4.564, 15.927], [3.901, 6.489, 15.986], [8.115, 6.087, 14.714], [5.806, 7.688, 20.228], [5.934, 1.53, 14.281], [9.626, 3.944, 18.13], [4.659, 9.352, 16.228], [3.89, 2.944, 16.091], [3.846, 4.71, 11.803], [9.326, 8.906, 12.304]]}, "structure_after_r2SCAN": {"cell_angstrom": [10.5, 10.5, 29.0], "elements": "O Si O Si O O O Si Si Si Si O O O O O O O Si O O O O O O O O Si Si O O O Si Si Si Si O O O O O Si O Si Si O O Si O O O Si Si Si O O Si O O O O O O O O O O Si Si O O Si O O O Hf Hf O O O O Hf Hf O O Hf O O O Hf Hf O Hf O O O O O O Hf Hf Hf O Hf Hf O O O O O O O O O Hf Hf Hf O O O O Hf Hf O O O Hf O O Hf O Hf Hf O Hf O O O O Hf O O O O O O O O Ti O O Ti O Ti O O O V O O Ti O O V O Ti Ti O O", "tags": "0001110010001000011100110010001011000011000011100001111111001111101111101221112211222212211111211122221112111111111222212222221111212121221222221111111111111111111111111", "positions_angstrom": [[5.39, 8.342, 5.677], [2.246, 3.444, 5.76], [2.34, 6.485, 7.745], [3.619, 8.837, 10.788], [9.039, 5.194, 10.518], [6.62, 8.022, 12.963], [1.194, 2.421, 5.043], [0.856, 8.887, 6.259], [7.73, 4.438, 9.934], [4.861, 2.137, 6.375], [2.404, 6.354, 6.116], [0.125, 1.775, 7.368], [9.697, 9.87, 10.048], [1.341, 10.381, 5.822], [5.27, 7.155, 7.992], [6.27, 3.005, 6.387], [5.158, 4.375, 8.235], [2.954, 3.791, 9.548], [2.02, 1.051, 10.926], [4.892, 6.537, 14.231], [3.773, 2.955, 5.468], [7.704, 4.504, 8.271], [8.962, 1.111, 11.979], [0.174, 7.914, 16.019], [3.962, 6.274, 5.747], [1.108, 8.76, 7.857], [2.487, 8.033, 9.96], [6.443, 4.4, 7.24], [5.823, 9.786, 6.29], [7.312, 9.922, 5.701], [7.273, 0.372, 10.145], [1.628, 7.661, 5.521], [0.564, 6.753, 14.904], [5.371, 4.296, 11.462], [0.986, 2.712, 8.348], [5.941, 8.342, 8.848], [6.418, 5.698, 6.248], [5.719, 9.681, 7.919], [3.217, 10.43, 10.832], [3.894, 8.09, 12.208], [4.353, 1.982, 7.926], [0.433, 1.247, 5.865], [5.031, 0.62, 5.817], [8.786, 10.09, 6.254], [9.87, 10.321, 11.589], [5.071, 8.637, 10.139], [2.802, 8.573, 16.404], [1.553, 7.498, 8.758], [9.752, 8.802, 5.991], [9.444, 0.815, 5.402], [1.853, 4.984, 5.425], [2.573, 3.947, 11.131], [0.084, 5.145, 10.043], [5.052, 7.925, 13.337], [0.898, 0.27, 11.807], [2.441, 2.427, 11.722], [7.533, 1.495, 11.306], [5.127, 2.958, 10.469], [0.121, 3.906, 8.995], [8.699, 10.322, 7.87], [7.521, 8.377, 9.23], [6.406, 5.188, 10.551], [2.178, 6.65, 14.685], [0.374, 6.602, 9.405], [1.487, 1.603, 9.483], [2.088, 3.343, 7.359], [1.183, 4.784, 11.202], [8.26, 9.848, 9.323], [4.379, 3.205, 9.017], [7.75, 2.928, 10.561], [6.427, 1.419, 12.543], [5.295, 6.881, 6.39], [7.818, 6.447, 18.76], [6.987, 0.975, 23.842], [6.659, 9.725, 22.028], [3.788, 6.14, 19.646], [6.723, 4.594, 18.685], [-0.281, 8.02, 20.182], [9.428, 0.98, 23.791], [4.13, 9.731, 21.832], [7.447, 9.441, 19.267], [1.325, 8.2, 17.769], [0.297, 4.475, 22.317], [1.736, 4.474, 23.844], [4.178, 7.98, 23.79], [8.133, 6.225, 23.417], [3.628, 2.479, 17.713], [6.987, 4.475, 23.846], [1.41, 2.725, 22.03], [9.681, 2.808, 19.614], [6.264, 5.016, 14.748], [-0.383, 9.559, 17.871], [8.789, 6.0, 16.614], [0.285, 4.473, 20.218], [1.737, 0.974, 23.843], [5.271, 4.485, 20.222], [6.08, 2.633, 18.453], [2.956, 1.212, 19.712], [6.659, 2.726, 22.03], [2.882, 6.224, 23.418], [2.882, 9.724, 23.417], [5.547, 4.476, 22.319], [7.928, 7.923, 16.91], [9.497, 6.021, 19.772], [6.281, 7.989, 18.275], [1.409, 9.725, 22.029], [8.164, 4.225, 20.005], [5.304, 6.14, 18.365], [4.152, 2.528, 14.201], [7.172, 4.821, 16.712], [2.728, 7.868, 19.454], [0.066, 5.424, 15.768], [4.483, 9.057, 14.382], [0.212, 6.459, 18.214], [4.306, 2.717, 19.634], [0.296, 0.975, 22.318], [8.133, 2.726, 23.419], [9.428, 4.48, 23.788], [9.382, 2.732, 21.833], [0.046, 0.98, 20.245], [6.988, 7.975, 23.843], [0.297, 7.975, 22.315], [8.132, 9.725, 23.418], [1.737, 7.974, 23.842], [9.381, 9.734, 21.832], [9.381, 6.234, 21.832], [3.797, 9.718, 19.732], [8.287, 1.337, 19.29], [5.406, 0.883, 20.166], [9.359, 9.884, 19.736], [1.409, 6.224, 22.029], [1.176, 4.601, 17.653], [5.547, 7.975, 22.318], [5.176, 7.941, 16.53], [5.546, 0.974, 22.317], [7.556, 10.705, 16.986], [6.66, 6.224, 22.031], [9.428, 7.98, 23.788], [5.036, 9.902, 18.069], [2.882, 2.724, 23.419], [4.132, 2.731, 21.835], [4.177, 4.479, 23.79], [4.178, 0.977, 23.79], [4.131, 6.234, 21.834], [6.071, 4.23, 12.905], [2.822, 4.442, 19.235], [8.579, 9.283, 14.711], [2.585, 6.235, 17.342], [8.768, 9.45, 16.471], [2.66, 0.746, 16.395], [6.678, 2.907, 14.997], [6.724, 0.768, 18.571], [5.436, 0.632, 15.377], [8.481, 7.947, 13.492], [1.975, 3.725, 16.002], [0.886, 2.409, 18.131], [2.065, 10.01, 18.509], [2.203, 1.236, 17.946], [10.124, 6.983, 13.649], [4.495, 4.768, 15.926], [3.575, 6.787, 15.849], [7.87, 6.241, 14.768], [5.222, 8.07, 20.118], [5.732, 1.814, 14.174], [9.59, 4.288, 17.935], [4.353, 9.624, 16.072], [3.596, 3.17, 15.896], [3.828, 4.781, 11.754], [9.306, 9.004, 12.31]]}, "run_times": ["melt and quench of 2 cells with the learned potential PET-MAD, 64 runs (169 atoms): 1,965 to 6,290 s each on 4 vCPUs (AMD EPYC, Intel Xeon).", "r²SCAN relaxation, 128 runs (169 atoms): 113 to 1,026 s each on 16 vCPUs (AMD EPYC, Intel Xeon).", "HSE06 single point, 4 runs (169 atoms): 698 to 1,092 s each on 16 vCPUs (AMD EPYC, Intel Xeon)."]}